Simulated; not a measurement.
{"formula": "Ce3Pt3Bi4", "space_group": "I-43d", "property": "band gap", "method": {"name": "HSE06, without phonons or spin–orbit coupling", "program": "dft", "known_error": "In our tests HSE06 closed several narrow gaps, of up to 0.3 eV, and an optical one of 0.75 eV. A zero can also be false where the real crystal has a lower symmetry."}, "notes": ["The run keeps the crystal's symmetry, so it could miss a gap that needs orbitals or charges to order.", "The remaining notes are on the crystal's structure and ground state.", "r²SCAN leaves the 4f electron of trivalent Ce at the Fermi level, which can make an insulator a metal. A partly filled 4f shell has several states in r²SCAN, and a calculation can end in one that is up to 0.1 eV per atom above the lowest."], "caution": "Some of these results are doubtful; see the notes after them.", "values": {"band_gap_eV": 0.0, "sizes_of_the_largest_moments_within_atomic_spheres_μB": {"Ce": 0.99}}, "measured": ["The measured band gap is about 0.01 eV, a Kondo gap, at an unstated temperature, taken here to be of the form with space group I-43d (quoted by Campbell et al., arXiv:1907.09017, 2019).", "A measured gap includes the effects of vibrations and of spin–orbit coupling, which usually narrow it, and an optical one is lower again by the exciton's binding. Where the gap is indirect, a value that isn't said to be direct or indirect may be the lowest direct gap.", "Measured: band gap 0.01 eV (Y3Au3Sb4 type, small hybridization gap).", "Measured: band gap 0.01 eV (cubic Y3Au3Sb4 type, small hybridization gap, from transport, activation-type resistivity).", "Measured: band gap 0.01 eV (single crystal, transport gap, twice the activation energy, fitted above about 50 K, resistivity and Hall effect)."], "structure": {"cell": {"a": 10.028}, "sites": [["Ce", "12a", 0.375, 0, 0.25], ["Pt", "12b", 0.875, 0, 0.25], ["Bi", "16c", 0.0865, 0.0865, 0.0865]], "relaxed_in": "r²SCAN+rVV10", "starting_structure": "a calculated one from the Materials Project"}, "ground_state": {"method": "r²SCAN+rVV10", "program": "dft", "energy_above_hull_meV_per_atom": 9, "band_gap_eV": 0.0, "band_gap_with_spin_orbit_eV": 0.0, "magnetic_order": "antiferromagnetic", "kind_of_order_is_decided_in_this_method": false}, "notes_on_the_results": {"notes": ["The moments change markedly in HSE06: one on Ce is 0.99 μB and has turned over, against 0.81 μB in r²SCAN+rVV10.", "HSE06's run for the gap ends with other moments than the ground state's: the net moment per formula unit goes from 0.00 to 1.02 μB.", "The remaining notes are on the crystal's structure and ground state.", "The magnetic order is undecided, since the lowest states are too close to rank with confidence. Only some starts reach its moments, and DFT often gives such a metal moments that the real one lacks, so this one's may not be real.", "In its magnetic order, a distortion shifts atoms by up to 0.01 Å, which is averaged out in the structure that is given."]}, "run_times": {"this_property": ["HSE06 single point with band energies, 2 runs (20 atoms, 3×3×3 k-mesh, spin-polarised): 79 min (bands at 12 k-points) and 2.3 h (bands at 9 k-points) on 32 vCPUs (AMD EPYC).", "PBEsol+U single point (20 atoms, 4 k-points, spin-polarised): 4.8 min on 16 vCPUs (AMD EPYC).", "PBEsol+U single point (20 atoms, 4 k-points, spin-polarised): 1.7 min on 4 vCPUs (AMD EPYC).", "PBEsol+U search for the lowest filling of the orbitals (20 atoms, 4 k-points, spin-polarised, light settings): 1.7 min on 4 vCPUs (AMD EPYC).", "Together these used 118 vCPU-hours."]}}